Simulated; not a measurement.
{"material": "amorphous Si₀.₉Sc₀.₁O₁.₉₅ on GaN", "family": "amorphous insulators on GaN and silicon carbide", "design": {"channel": "GaN", "host": "Si", "guest": "Sc", "share": 0.1, "nitrogen": 0}, "what": "one cell of amorphous Si₀.₉Sc₀.₁O₁.₉₅", "formula": "Sc4O76Si35", "method": "Quenched from the melt with the learned potential PET-MAD, which also gave the vibrations, and relaxed with its cell in r²SCAN (our DFT code). The gap with vibrations is from one snapshot, so its difference from the gap at rest is noisy. A gap is at Γ. It passes over one filled level for every 20 anions, and up to as many empty ones that are spread over fewer than ten atoms. The optical permittivity is from r²SCAN in VASP.", "check_against_measurements": {"summary": "Barriers for holes were compared with 18 photoemission values from three groups, mostly of simple oxides on GaN. A change of insulator within one group's values was 0.63 eV off, against 1.03 eV for predicting no change, but among the metal oxides alone it was hardly better than predicting no change. Barriers for electrons failed the same check (1.6 eV off, no better than no change), and oxynitrides, the interface's own dipole and the other properties are unchecked.", "properties": {"barrier for holes": {"bar": "missed, with an error in a change of 0.63 eV, where 0.5 was allowed and predicting no change gives 1.03", "least_change_taken_as_resolved": "0.65 eV"}}, "failed": {"barrier for electrons": "an error in a change of 1.63 eV, against a bar of 0.50 and 1.60 for predicting no change"}}, "known_limit": "Against 12 measured cases on GaN and SiC, ten of this method's conduction edges were within about 0.8 eV, as often high as low. MgO's was about 3 eV too low, and that of an oxide of Al and Ti 1.5 eV too high. So a change in the barrier for electrons between insulators was no better than predicting none.", "caveats": ["By our own rule, a cell is partly crystallised if its cations' strongest Bragg peak is over half a perfect crystal's. Glassy ones have 0.15 to 0.4 of it, and some lie between.", "The hybrid's gaps of these glasses can miss those of real films by about 2 eV either way. Silica's is 9.9 eV against a measured 8.9 (Afanas'ev and Stesmans, 2000), and MgO's barriers on GaN are 2.3 eV for holes and 0.1 for electrons, against a measured 1.2 and 2.8 (Supardan and colleagues, 2019)."], "quench_ps": 13.8, "partly_crystallised": false, "density_g_cm3": 2.183, "optical_permittivity_zz": 2.136, "gap_ev": {"r2scan": 5.804, "hse06": 7.571, "dielectric_dependent_pbe0": 9.561, "dielectric_dependent_pbe0_with_vibrations": 9.28}, "cations": {"Sc": {"anions_around": 4.5, "median_bond_angstrom": 1.963}, "Si": {"anions_around": 4.0, "median_bond_angstrom": 1.619}}, "largest_force_left_ev_angstrom": 0.034, "structure_from_learned_potential": {"lattice_angstrom": [[12.159, 0.0, 0.0], [0.0, 12.159, 0.0], [0.0, 0.0, 12.159]], "sites_fractional": [["O", 0.0411, 0.85, 0.845], ["O", 0.9848, 0.2384, 0.7264], ["O", 0.6072, 0.5717, 0.8811], ["O", 0.1027, 0.1608, 0.8878], ["Si", 0.328, 0.988, 0.0919], ["Si", 0.5916, 0.0536, 0.5656], ["Si", 0.5471, 0.4625, 0.6345], ["Si", 0.2492, 0.4948, 0.464], ["O", 0.304, 0.3412, 0.2274], ["O", 0.8069, 0.6959, 0.8427], ["O", 0.0099, 0.0902, 0.2327], ["Si", 0.5744, 0.9825, 0.1432], ["O", 0.2608, 0.7982, 0.4789], ["O", 0.7451, 0.4094, 0.9057], ["Si", 0.6269, 0.442, 0.8607], ["Si", 0.7207, 0.1547, 0.0665], ["Si", 0.3476, 0.7088, 0.5223], ["O", 0.6206, 0.5522, 0.5717], ["O", 0.808, 0.5536, 0.2178], ["Si", 0.0018, 0.3539, 0.7907], ["O", 0.5332, 0.0271, 0.4447], ["Si", 0.7697, 0.1341, 0.4394], ["O", 0.4571, 0.9429, 0.0982], ["Si", 0.539, 0.6812, 0.9079], ["O", 0.1969, 0.3031, 0.0358], ["O", 0.4396, 0.6539, 0.9928], ["Si", 0.3066, 0.2826, 0.3458], ["O", 0.6231, 0.2469, 0.0752], ["O", 0.4444, 0.5216, 0.6931], ["O", 0.4927, 0.3728, 0.5537], ["O", 0.6508, 0.8835, 0.1911], ["O", 0.8255, 0.6195, 0.6305], ["O", 0.791, 0.7738, 0.0571], ["Si", 0.8608, 0.3581, 0.4403], ["O", 0.4698, 0.754, 0.5314], ["O", 0.559, 0.9702, 0.6579], ["O", 0.9971, 0.4484, 0.2291], ["O", 0.2949, 0.995, 0.5684], ["O", 0.8324, 0.0516, 0.3575], ["Si", 0.184, 0.2662, 0.9083], ["Si", 0.5446, 0.1252, 0.3557], ["Si", 0.2858, 0.0968, 0.6522], ["O", 0.4406, 0.2208, 0.3945], ["Si", 0.029, 0.4981, 0.3502], ["O", 0.3131, 0.3804, 0.4339], ["O", 0.1984, 0.4851, 0.5839], ["O", 0.1571, 0.1124, 0.6861], ["O", 0.6241, 0.7816, 0.9274], ["Si", 0.3783, 0.6218, 0.7455], ["O", 0.8007, 0.1465, 0.1712], ["Si", 0.3199, 0.5888, 0.9822], ["Si", 0.5196, 0.2647, 0.9937], ["O", 0.7874, 0.433, 0.5215], ["O", 0.532, 0.3787, 0.9276], ["O", 0.9604, 0.6141, 0.359], ["O", 0.6843, 0.768, 0.6801], ["O", 0.3371, 0.595, 0.4544], ["O", 0.4693, 0.7124, 0.7929], ["Si", 0.7612, 0.7883, 0.9287], ["Sc", 0.1564, 0.0611, 0.2975], ["O", 0.3337, 0.2097, 0.5937], ["Si", 0.8303, 0.3321, 0.9699], ["O", 0.9866, 0.4611, 0.7205], ["Si", 0.7497, 0.5594, 0.5378], ["O", 0.8237, 0.9016, 0.8863], ["O", 0.8173, 0.3626, 0.3131], ["O", 0.7552, 0.6246, 0.4225], ["O", 0.6543, 0.0396, 0.0504], ["Si", 0.3753, 0.1271, 0.8765], ["O", 0.1342, 0.9628, 0.4254], ["O", 0.6203, 0.4093, 0.7321], ["O", 0.3082, 0.6813, 0.6518], ["Si", 0.7781, 0.8413, 0.1726], ["Si", 0.926, 0.9057, 0.798], ["O", 0.7234, 0.0654, 0.5441], ["O", 0.5415, 0.0786, 0.2336], ["Sc", 0.1347, 0.5257, 0.7224], ["O", 0.1357, 0.3656, 0.8289], ["O", 0.2146, 0.6561, 0.0179], ["O", 0.9459, 0.3478, 0.9105], ["O", 0.8397, 0.374, 0.0949], ["Si", 0.8043, 0.7252, 0.7089], ["Si", 0.1335, 0.7997, 0.7467], ["Si", 0.8348, 0.64, 0.3174], ["Sc", 0.1706, 0.8029, 0.9707], ["Si", 0.1999, 0.9085, 0.5239], ["Si", 0.0515, 0.1296, 0.7656], ["O", 0.6596, 0.1881, 0.379], ["O", 0.9635, 0.03, 0.7686], ["O", 0.1314, 0.8736, 0.636], ["O", 0.9844, 0.4089, 0.4406], ["Si", 0.3077, 0.3506, 0.0951], ["O", 0.2878, 0.0554, 0.1968], ["O", 0.5006, 0.1642, 0.9066], ["Si", 0.8647, 0.4323, 0.2093], ["O", 0.8503, 0.232, 0.4791], ["O", 0.545, 0.1766, 0.5909], ["O", 0.324, 0.057, 0.9753], ["O", 0.8146, 0.7615, 0.2715], ["O", 0.3286, 0.474, 0.0493], ["Sc", 0.5383, 0.8146, 0.6614], ["O", 0.8637, 0.9422, 0.1705], ["O", 0.8913, 0.828, 0.6946], ["O", 0.1578, 0.5152, 0.3679], ["O", 0.7952, 0.2025, 0.9656], ["Si", 0.8836, 0.0594, 0.233], ["O", 0.3053, 0.2411, 0.8615], ["O", 0.2164, 0.1942, 0.3672], ["Si", 0.4482, 0.2499, 0.5401], ["O", 0.2455, 0.8864, 0.076], ["O", 0.2397, 0.8114, 0.8259], ["O", 0.4116, 0.2736, 0.0681], ["O", 0.3614, 0.0672, 0.7589], ["O", 0.3045, 0.5687, 0.8444], ["O", 0.0924, 0.6768, 0.7293]]}, "structure_after_r2scan": {"lattice_angstrom": [[12.143, -0.192, -0.09], [-0.192, 12.399, 0.081], [-0.09, 0.081, 12.024]], "sites_fractional": [["O", 0.0406, 0.8424, 0.8413], ["O", 0.9888, 0.2298, 0.7218], ["O", 0.6098, 0.5737, 0.8781], ["O", 0.1055, 0.1567, 0.8863], ["Si", 0.3259, 0.9867, 0.0925], ["Si", 0.5975, 0.0602, 0.5754], ["Si", 0.542, 0.4629, 0.6331], ["Si", 0.2497, 0.497, 0.4596], ["O", 0.3049, 0.3425, 0.2283], ["O", 0.8075, 0.6978, 0.8465], ["O", 0.0113, 0.0909, 0.2341], ["Si", 0.5712, 0.9826, 0.1485], ["O", 0.2588, 0.7971, 0.4752], ["O", 0.7524, 0.4172, 0.897], ["Si", 0.6296, 0.4465, 0.863], ["Si", 0.7168, 0.1588, 0.0716], ["Si", 0.3445, 0.7101, 0.5205], ["O", 0.6198, 0.5466, 0.5658], ["O", 0.8079, 0.5584, 0.2101], ["Si", 0.0023, 0.3436, 0.7864], ["O", 0.5328, 0.0346, 0.4553], ["Si", 0.7728, 0.1415, 0.4414], ["O", 0.4533, 0.9421, 0.1014], ["Si", 0.5405, 0.678, 0.9043], ["O", 0.1979, 0.2981, 0.0349], ["O", 0.4435, 0.6479, 0.9912], ["Si", 0.3076, 0.2861, 0.3489], ["O", 0.6204, 0.2453, 0.0905], ["O", 0.4399, 0.5244, 0.6836], ["O", 0.4892, 0.369, 0.5562], ["O", 0.6461, 0.8836, 0.1942], ["O", 0.8217, 0.6179, 0.6344], ["O", 0.7877, 0.7813, 0.0598], ["Si", 0.8604, 0.3658, 0.4397], ["O", 0.4661, 0.7594, 0.5353], ["O", 0.5697, 0.9732, 0.6673], ["O", 0.9945, 0.4561, 0.2237], ["O", 0.2959, 0.9868, 0.575], ["O", 0.833, 0.0595, 0.3618], ["Si", 0.186, 0.263, 0.906], ["Si", 0.5445, 0.1273, 0.3602], ["Si", 0.2879, 0.0904, 0.6534], ["O", 0.4441, 0.2226, 0.3977], ["Si", 0.0296, 0.5066, 0.3445], ["O", 0.3114, 0.3851, 0.4328], ["O", 0.1959, 0.4857, 0.579], ["O", 0.1598, 0.1064, 0.6841], ["O", 0.6243, 0.7804, 0.9232], ["Si", 0.3762, 0.619, 0.7402], ["O", 0.8062, 0.1506, 0.1706], ["Si", 0.3218, 0.5843, 0.9802], ["Si", 0.522, 0.2691, 0.0023], ["O", 0.7882, 0.4321, 0.5255], ["O", 0.5423, 0.384, 0.9414], ["O", 0.9645, 0.6205, 0.3501], ["O", 0.6801, 0.7605, 0.6811], ["O", 0.3379, 0.5984, 0.4523], ["O", 0.4687, 0.7086, 0.7889], ["Si", 0.7614, 0.7899, 0.9285], ["Sc", 0.1578, 0.0624, 0.2994], ["O", 0.3371, 0.2007, 0.5916], ["Si", 0.8281, 0.3347, 0.9653], ["O", 0.9851, 0.4487, 0.7144], ["Si", 0.7502, 0.5552, 0.538], ["O", 0.8265, 0.8999, 0.883], ["O", 0.8132, 0.3729, 0.3117], ["O", 0.761, 0.6171, 0.4199], ["O", 0.6507, 0.0435, 0.0566], ["Si", 0.3778, 0.1323, 0.8794], ["O", 0.1356, 0.9608, 0.4249], ["O", 0.6105, 0.4117, 0.7356], ["O", 0.3017, 0.6781, 0.6491], ["Si", 0.7728, 0.8447, 0.1766], ["Si", 0.928, 0.9008, 0.7941], ["O", 0.7283, 0.0758, 0.5501], ["O", 0.5398, 0.0737, 0.2409], ["Sc", 0.13, 0.5225, 0.7168], ["O", 0.136, 0.3602, 0.8266], ["O", 0.2204, 0.651, 0.0175], ["O", 0.9447, 0.3366, 0.9062], ["O", 0.8373, 0.3784, 0.0907], ["Si", 0.801, 0.7224, 0.7098], ["Si", 0.13, 0.7909, 0.744], ["Si", 0.8362, 0.6412, 0.3125], ["Sc", 0.171, 0.7928, 0.9692], ["Si", 0.2002, 0.9031, 0.523], ["Si", 0.0549, 0.1243, 0.7626], ["O", 0.6614, 0.1908, 0.3798], ["O", 0.9683, 0.023, 0.7649], ["O", 0.1277, 0.8632, 0.6315], ["O", 0.9834, 0.4209, 0.4385], ["Si", 0.3085, 0.3494, 0.0947], ["O", 0.2861, 0.0482, 0.1996], ["O", 0.5029, 0.1745, 0.9102], ["Si", 0.8615, 0.4392, 0.2045], ["O", 0.8549, 0.2405, 0.4762], ["O", 0.5511, 0.1796, 0.6011], ["O", 0.3268, 0.0632, 0.9801], ["O", 0.8103, 0.7618, 0.2729], ["O", 0.3287, 0.4703, 0.046], ["Sc", 0.5403, 0.8198, 0.664], ["O", 0.8567, 0.9471, 0.1786], ["O", 0.8879, 0.8253, 0.6906], ["O", 0.1597, 0.5201, 0.3605], ["O", 0.7799, 0.2104, 0.9638], ["Si", 0.8834, 0.0634, 0.2363], ["O", 0.3071, 0.2416, 0.8596], ["O", 0.2203, 0.1941, 0.3699], ["Si", 0.4532, 0.2452, 0.5445], ["O", 0.2418, 0.8873, 0.0684], ["O", 0.2382, 0.8039, 0.8232], ["O", 0.4115, 0.2757, 0.0715], ["O", 0.3646, 0.069, 0.7632], ["O", 0.3044, 0.5646, 0.8413], ["O", 0.086, 0.6692, 0.731]]}, "run_times": ["r²SCAN and HSE06 on the channel's crystal in our DFT code (4 atoms): 11 s on 16 vCPUs (Intel Xeon).", "melt, quench and vibrations of the glass with PET-MAD, 6 runs (115 atoms): 929 to 3,135 s each on 4 vCPUs (AMD EPYC, Intel Xeon).", "r²SCAN relaxation of the glass in our DFT code, 6 runs (115 atoms): 183 to 496 s each on 16 vCPUs (AMD EPYC, Intel Xeon).", "levels of the glass in our DFT code, once with HSE06 and twice with dielectric-dependent PBE0, 6 runs (115 atoms): 244 to 432 s each on 16 vCPUs (AMD EPYC, Intel Xeon).", "melt and quench of the insulator on the channel with PET-MAD, 10 runs (298 atoms): 1,289 to 6,623 s each on 16 vCPUs (AMD EPYC).", "r²SCAN relaxation of the stack in our DFT code, 10 runs (388 atoms): 256 to 1,274 s each on 16 vCPUs (AMD EPYC, Intel Xeon)."]}